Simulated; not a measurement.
{"formula": "CaNd2S2F4", "space_group": "I4/mmm", "property": "band gap", "method": {"name": "HSE06, without phonons or spin–orbit coupling", "program": "our DFT code", "known_error": "In our tests on six semiconductors with 4f electrons in the core, HSE06's gap was narrower than the measured one, mostly an edge of absorption, by 0.35 eV on average and by up to 0.6."}, "notes": ["Real 4f levels can lie within the gap, and absorb light below it.", "Coordinates of k are in the reciprocal axes of the conventional cell.", "The remaining notes are on the crystal's structure and ground state.", "Nd is calculated as trivalent, with its 4f electrons held in the core, so their moment and levels are left out. Its PAW file is pslibrary's, regenerated with an added f projector that was set by agreement with VASP."], "structure": {"cell": {"a": 3.918, "c": 19.333}, "sites": [["Ca", "2a", 0, 0, 0], ["Nd", "4e", 0, 0, 0.3482], ["S", "4e", 0, 0, 0.1967], ["F", "8g", 0, 0.5, 0.0687]], "relaxed_in": "r²SCAN", "starting_structure": "a calculated one, made by putting other elements into a structure from the Materials Project or the Crystallography Open Database and relaxing it with the learned potential PET-OMat"}, "values": {"band_gap_eV": 2.53, "gap_type": "direct", "valence_top_at": "zone-boundary point k = (0, 0, 1)", "conduction_bottom_at": "zone-boundary point k = (0, 0, 1)", "least_direct_gap_eV": 2.53}, "ground_state": {"method": "r²SCAN", "program": "our DFT code", "energy_above_hull_meV_per_atom": 0, "band_gap_eV": 2.03, "magnetic_order_without_4f_moments": "none"}, "run_times": {"this_property": ["Our DFT code, HSE06 single point with band energies (9 atoms, 64 k-points, bands at 1 k-point): 5.3 min on 16 vCPUs (Intel Xeon)."]}}